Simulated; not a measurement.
{"formula": "Be4Si2O7(OH)2", "space_group": "Cmc2_1", "property": "spontaneous polarisation and its reversal", "method": {"name": "r²SCAN, by the Berry phase along a path from a relaxed non-polar structure, at 0 K", "program": "The DFT code, with our own scripts for that structure, the path, the branch and the barrier", "known_error": "No measurement tests this route's polarisation, but those of 22 ferroelectric phases were typically 28% from the measured ones in our tests."}, "notes": ["The polarisation by this route is the change from the reference, a non-polar structure halfway to the reversed crystal, on the one branch that the Berry phase follows over 8 points of a path from there to the crystal, which are interpolated and not relaxed. It is the charge that this route carries, and one that moves other atoms, or turns whole molecules, can give another size or the opposite sign.", "Protons move on this route. One that turns whole molecules or groups right over isn't tried, and may be far easier, with a polarisation of another size or the opposite sign.", "The reference was relaxed with its symmetry held, and is given with its own axes, origin and order of sites.", "The shifts of the crystal's sites run from the reference to the crystal, and are measured from the mean of the O atoms.", "The reference is the top of the path. Another route could be easier.", "The ideal field comes from the path's steepest slope of the energy against the polarisation, with the whole crystal turning over at once. Real crystals switch at far lower fields, by moving the walls between domains, if they don't break down first.", "References were sought only in the crystal's primitive cell. An antipolar order that needs a larger cell wasn't tried, and could lie far lower, even below the crystal.", "The remaining notes are on the crystal's structure and ground state.", "The gap in r²SCAN is typically 20 to 30% too narrow, by our tests."], "caution": "Some of these results are doubtful; see the notes after them.", "structure": {"cell": {"a": 8.703, "b": 15.224, "c": 4.564}, "sites": [["Be", "8b", 0.1723, 0.0528, 0], ["Be", "8b", 0.1737, 0.2797, 0.4949], ["H", "4a", 0, 0.1336, 0.7932], ["H", "4a", 0, 0.1997, 0.2804], ["Si", "8b", 0.1749, 0.3859, 0.9966], ["O", "4a", 0, 0.089, 0.9438], ["O", "4a", 0, 0.2439, 0.433], ["O", "4a", 0, 0.4159, 0.9345], ["O", "8b", 0.2065, 0.2905, 0.8448], ["O", "8b", 0.2085, 0.0429, 0.3499], ["O", "8b", 0.2098, 0.3757, 0.345]], "relaxed_in": "r²SCAN", "starting_structure": "a measured one from the Crystallography Open Database"}, "values": {"spontaneous_polarisation_μC_per_cm2": null, "switching_barrier_upper_bound_meV_per_atom": 251, "polar_well_depth_upper_bound_meV_per_atom": 251, "ideal_switching_field_upper_bound_MV_per_cm": 87.7, "polarisation_by_this_route_μC_per_cm2": 91.8, "its_components_along_the_axes_μC_per_cm2": {"c": 91.8}, "quanta_between_branches_μC_per_cm2": {"c": 24.2}, "shifts_along_the_polarisation_Å": {"Be1": 0.56, "Be2": 0.54, "H1": -0.38, "H2": -0.44, "Si": 0.55, "O1": 0.31, "O2": 0.26, "O3": 0.26, "O4": -0.15, "O5": -0.12, "O6": -0.14}, "reference_band_gap_eV": 5.75, "reference_energy_above_the_crystal_meV_per_atom": 251, "reference_structure": {"space_group": "Cmcm", "cell": {"a": 9.014, "b": 15.893, "c": 3.872}, "sites": [["Be", "8g", 0.1655, 0.0537, 0.25], ["Be", "8g", 0.1671, 0.7241, 0.25], ["H", "4c", 0, 0.1523, 0.25], ["H", "4c", 0, 0.8224, 0.25], ["Si", "8g", 0.168, 0.3879, 0.25], ["O", "4c", 0, 0.0915, 0.25], ["O", "4c", 0, 0.4219, 0.25], ["O", "4c", 0, 0.7616, 0.25], ["O", "8g", 0.1913, 0.6199, 0.25], ["O", "8g", 0.1936, 0.2869, 0.25], ["O", "8g", 0.194, 0.9529, 0.25]]}}, "ground_state": {"method": "r²SCAN", "program": "dft", "energy_above_hull_meV_per_atom": 0, "magnetic_order": "none"}, "notes_on_the_results": {"notes": ["The polarisation is given as this route's and not as the crystal's, since the route breaks covalent bonds of O and Si, and so doesn't show that a field could reverse the crystal.", "The path has a gap at every point that was calculated.", "Another reference, in space group Cmcm, lies 266 meV per atom above the crystal. Its unrelaxed path's barrier is 266 meV per atom. By that route the polarisation would be 116 μC/cm² along +c, since other atoms end in other places, and so more or less charge is carried across the crystal.", "Another reference, in space group C2/m, lies 168 meV per atom above the crystal. Its unrelaxed path's barrier is 916 meV per atom. By that route the polarisation would be 29.1 μC/cm² along −c, since other atoms end in other places, and so more or less charge is carried across the crystal.", "The search went on to far references, which take a large shear, or a shift of over 1.2 Å for some atom or 0.56 Å as a root mean square. Their paths' values are printed only for comparison, since a real crystal may well not switch by so long a route.", "A far one, in space group P-1, lies 314 meV per atom above the crystal. Its unrelaxed path's barrier is 1120 meV per atom, and it carries 102 μC/cm².", "The lowest of the other references has relaxed far from the crystal, and no firm path with a low barrier leads to it. So it may be just another form of the compound, and isn't taken for the top of the polar well."]}, "run_times": {"this_property": ["r²SCAN relaxation, 10 runs (34 atoms): from 5 s (32 k-points, 2 steps) to 30 s (32 k-points, 18 steps) on 16 vCPUs (AMD EPYC), summing to 2.6 min.", "r²SCAN single point, 5 runs (34 atoms): from 8 s (160 k-points) to 18 s (144 k-points) on 16 vCPUs (AMD EPYC), summing to 59 s.", "r²SCAN single point with band energies, 4 runs (34 atoms): from 9 s (40 k-points, bands at 4 k-points) to 50 s (24 k-points, bands at 76 k-points) on 4 vCPUs, summing to 92 s.", "r²SCAN single point with band energies, 5 runs (34 atoms): from 9 s (40 k-points, bands at 54 k-points) to 21 s (40 k-points, bands at 147 k-points) on 16 vCPUs (AMD EPYC), summing to 60 s.", "r²SCAN single point with Berry-phase polarisation, 29 runs (34 atoms): from 47 s (63 k-points) to 3.0 min (54 k-points) on 4 vCPUs, summing to 42 min.", "r²SCAN single point with Berry-phase polarisation, 10 runs (34 atoms, 54 k-points): 32 to 61 s each on 16 vCPUs (AMD EPYC), summing to 7.9 min.", "The learned potential PET-OMat, screening of polarisation-switching paths (34 atoms, 2 paths): 34 s on 4 vCPUs (Intel Xeon).", "Together these used 6.3 vCPU-hours."]}}